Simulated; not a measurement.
{"formula": "Hg2InCl", "space_group": "Cmcm", "property": "lattice thermal conductivity", "of": {"temperature_K": 300}, "method": {"name": "harmonic phonons by finite displacements in r²SCAN+rVV10", "program": "Our DFT code for the forces and phonopy 4.13 for the interpolation, with our own scripts for the force constants and sums", "known_error": "In our tests of r²SCAN, 11 of 136 crystals with a measured structure had an imaginary mode, and in 7 crystals whose lowest mode was at 20i to 73i cm⁻¹, VASP's lay within 9 cm⁻¹ of it."}, "notes": ["The electrons are smeared by 0.15 eV, which weakens any anomaly that comes from the Fermi surface.", "In a metal an imaginary mode can depend on the functional: in our test on a compound without moments, one of about 70i cm⁻¹ in r²SCAN was a real 75 in PBEsol.", "The k-points can move a metal's low modes far: in our tests a denser mesh raised one by half in one metal, and made a large imaginary one real in another.", "Wavevectors q are in the reciprocal axes of the conventional cell.", "The values leave out spin–orbit coupling."], "values": {"conductivity_W_per_m_K": null}, "structure": {"cell": {"a": 4.189, "b": 23.169, "c": 4.405}, "sites": [["Hg", "4c", 0, 0.0605, 0.25], ["Hg", "4c", 0, 0.4408, 0.25], ["In", "4c", 0, 0.8255, 0.25], ["Cl", "4c", 0, 0.7045, 0.25]], "relaxed_in": "r²SCAN+rVV10", "starting_structure": "a calculated one from the Alexandria database"}, "ground_state": {"method": "r²SCAN+rVV10", "program": "our DFT code", "energy_above_hull_meV_per_atom": 27, "magnetic_order": "none"}, "notes_on_the_results": {"notes": ["No conductivity was calculated, since the Boltzmann equation needs every phonon to be real.", "There are imaginary modes at 2 of the 6 wavevectors that were calculated. The lowest calculated mode is 35i cm⁻¹ at q = (1/2, 1/2, 1/2). It has 96% of its kinetic energy on Cl. Cl moves furthest. So the crystal, as calculated, would distort at 0 K, unless zero-point motion prevents it. Heat can make such a structure stable, which harmonic phonons can't show."]}, "run_times": {"this_property": ["Our DFT code, r²SCAN+rVV10 single point, 54 runs: from 8 s (8 atoms, 480 k-points) to 3.5 min (16 atoms, 512 k-points) on 16 vCPUs, summing to 63 min.", "phonopy, phonon spectrum and thermal properties from given force constants (8 atoms): 2 s on 4 vCPUs (AMD EPYC).", "phonopy, phonon density of states from given force constants (8 atoms): 2 s on 4 vCPUs (AMD EPYC).", "Together these used 17 vCPU-hours."]}}